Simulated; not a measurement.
{"formula": "Ba3YIr2O9", "space_group": "P-3m1", "property": "plasma frequency and Fermi velocity", "method": {"name": "r²SCAN", "program": "The DFT code and BoltzTraP2 26.3.1", "known_error": "In our tests on 28 metals, its plasma frequencies missed the measured ones by 13% in the median and were mostly too high, most of all in the magnets Fe and FeSn, at 1.7 and 2.6 times the measured."}, "notes": ["BoltzTraP2 interpolated the bands from 2206 irreducible k-points. The sums over the Fermi surface are at 300 K, without spin–orbit coupling. The plasma frequency is Drude's, unscreened. All electrons are taken to have one mean free path λ, which isn't calculated. Correlations that make electrons heavier are left out.", "These are the figures of the magnetic order that is given, and can change much with that order.", "The remaining notes are on the crystal's structure and ground state.", "Without a U, r²SCAN can turn an insulating oxide or halide with moments into a metal.", "The magnetic orders were compared without spin–orbit coupling, which is strong on Ir, and can change which is lowest.", "r²SCAN can give a metal moments that are too large, or that the real one lacks, and can choose the wrong order."], "caution": "Some of these results are doubtful; see the notes after them.", "values": {"plasma_frequency_eV": 1.13, "rms_fermi_velocity_1e5_m_per_s": 1.88, "resistivity_times_mean_free_path_1e-16_ohm_m2": 79.9, "lowest_plasma_frequency_eV": 0.82, "highest_plasma_frequency_eV": 1.25, "resistivity_times_mean_free_path_along_best_axis_1e-16_ohm_m2": 69.5, "resistivity_times_mean_free_path_along_worst_axis_1e-16_ohm_m2": 114, "spin_polarisation_of_current_percent": -100}, "structure": {"cell": {"a": 5.827, "c": 7.153}, "sites": [["Ba", "1a", 0, 0, 0], ["Ba", "2d", "1/3", "2/3", 0.3274], ["Y", "1b", 0, 0, 0.5], ["Ir", "2d", "1/3", "2/3", 0.8421], ["O", "3e", 0.5, 0, 0], ["O", "6i", 0.1767, 0.8233, 0.6811]], "relaxed_in": "r²SCAN", "starting_structure": "a calculated one from the Alexandria database"}, "ground_state": {"method": "r²SCAN", "program": "dft", "energy_above_hull_meV_per_atom": 18, "magnetic_order": "ferromagnetic"}, "notes_on_the_results": {"notes": ["The plasma frequency is 1.25 eV in the ab plane and 0.82 along c, with a root mean square of 1.13.", "The resistivity times λ is 69.5 × 10⁻¹⁶ Ω m² in the ab plane and 114 along c, with a harmonic mean of 79.9.", "The mean plasma frequency is 0.00 eV for the majority spin and 1.13 eV for the minority spin, which add in squares. In these sums the two spins have 0.00 and 0.19 states per eV and atom. With one relaxation time, the current's spin polarisation is 100%, in favour of the minority spin.", "In this method it has few carriers, whose number rests on a slight overlap of the bands, so these figures are only rough.", "The remaining notes are on the crystal's structure and ground state.", "The crystal lies 18 meV per atom above another structure of this formula, one from the Materials Project in space group P6_3/mmc.", "The Ir ions lie on a symmetry axis and, by a rough count from the net moment, may have their d level partly filled, and no run started from a Jahn–Teller distortion that alternates from ion to ion. So r²SCAN could have missed a gap that needs such a distortion, or an order of the orbitals or charges.", "Spin–orbit coupling takes the ground state's density of states at the Fermi level from 0.21 to 0.28 per eV per atom."]}, "run_times": {"this_property": ["r²SCAN single point with band energies, 13 runs (15 atoms, 576 k-points, spin-polarised): from 12 s (bands at 55 k-points) to 58 s (bands at 362 k-points) on 16 vCPUs, summing to 8.4 min.", "BoltzTraP2, band interpolation and Boltzmann transport, 5 runs (15 atoms, 9 bands): from 4 s (55 irreducible k-points) to 34 s (2,206 irreducible k-points) on 4 vCPUs (Intel Xeon), summing to 55 s.", "Together these used 2.3 vCPU-hours."]}}